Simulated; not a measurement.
{"formula": "GdBiO2I2", "space_group": "P4mm", "property": "magnetic ground state among collinear orders", "method": {"name": "r²SCAN+rVV10", "program": "dft", "known_error": "On compounds whose moments are Gd's in our tests, it told rightly whether a magnet has a net moment or is an antiferromagnet in 74 of 88, and gave a net moment to 14 of the 68 antiferromagnets. Its competing phases and elements may have used any of our builds. Put on one zero, their energies agreed within 0.13 meV per atom in nine of ten, but about one magnetic run in fifty ended in another state."}, "notes": ["The moments are spins alone, and a site's is that within a sphere whose radius is about 0.4 of its atom's shortest bond.", "The values with spin–orbit coupling rest on a further run, with no atom moved and the spins started along c. All the others leave it out.", "Without spin–orbit coupling, a wide gap in r²SCAN+rVV10 of an oxide of Bi is typically within about 10% of the measured edge of absorption.", "With spin–orbit coupling a gap in r²SCAN+rVV10 is usually too narrow, so it needn't be nearer the real one than the gap without."], "caution": "Some of these results are doubtful; see the notes after them.", "values": {"magnetic_order": "antiferromagnetic", "kind_of_order_is_decided_in_this_method": true, "net_moment_μB_per_formula_unit": 0.0, "site_moments_μB": {"Gd": [6.86, -6.86]}, "with_spin_orbit": {"sizes_of_spin_moments_μB": {"Gd": 6.83}}, "without_it_on_the_same_k_points": {"sizes_of_spin_moments_μB": {"Gd": 6.86}}, "list_of_orders": [{"order": "the ground state's order (spins opposed in all of the Gd–Gd pairs at 3.98 Å and none at 9.21 Å)", "energy_meV_per_magnetic_atom": -1.6}, {"order": "spins opposed in all of the Gd–Gd pairs at 3.98 Å and all at 9.21 Å", "energy_meV_per_magnetic_atom": -1.6}, {"order": "spins opposed in half of the Gd–Gd pairs at 3.98 Å and all at 9.21 Å", "energy_meV_per_magnetic_atom": -0.9}, {"order": "spins opposed in half of the Gd–Gd pairs at 3.98 Å and none at 9.21 Å", "energy_meV_per_magnetic_atom": -0.9}, {"order": "parallel spins", "energy_meV_per_magnetic_atom": 0}]}, "structure": {"cell": {"a": 3.977, "c": 9.212}, "sites": [["Gd", "1a", 0, 0, 0], ["Bi", "1b", 0.5, 0.5, 0.2542], ["O", "2c", 0.5, 0, 0.1226], ["I", "1a", 0, 0, 0.4579], ["I", "1b", 0.5, 0.5, 0.8003]], "relaxed_in": "r²SCAN+rVV10", "starting_structure": "a calculated one from the Open Quantum Materials Database"}, "ground_state": {"method": "r²SCAN+rVV10", "program": "dft", "energy_above_hull_meV_per_atom": 12}, "notes_on_the_results": {"notes": ["By their coarse meshes of k-points, the list's energies can be several meV off.", "Spins are opposed in all of the Gd–Gd pairs at 3.98 Å and in none at 5.62 Å. The spins form alternating (110) layers, 2.8 Å apart.", "This is the lowest state found from six collinear starts. The list's distances and energies, per Gd, are from rougher runs with fewer k-points, on the structure relaxed from parallel spins. With the full k-points, and relaxed only where that promised a gain, this state lies 1.6 meV per Gd below parallel spins. Relaxing this order promised next to no gain, so its structure is the one to which the parallel start relaxed. The list leaves out further states, from 0.0 up."]}}